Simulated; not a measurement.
{"formula": "NiMn2Se3", "space_group": "P2_1/m", "property": "relaxed structure and formation energy", "method": {"name": "r²SCAN+rVV10", "program": "dft", "known_error": "On layered crystals in our tests, it missed measured formation enthalpies by 0.08 eV per atom and volumes by 1.9% on average. Its competing phases and elements may have used any of our builds. Put on one zero, their energies agreed within 0.13 meV per atom in nine of ten, but about one magnetic run in fifty ended in another state."}, "notes": ["A learned potential took the relaxation's first steps, and DFT finished it. No distortion of lower symmetry was looked for, except any that an order of spins or orbitals brings, so the crystal may be unstable against one.", "The hull is built from a list of measured and predicted phases of these elements, in the same method. Most of those were relaxed by a learned potential and then loosely by DFT, which in a few left the potential's cell as it was.", "In our tests the cohesive energies of 22 transition metals missed by 0.4 eV per atom on average, and a compound carries its elements' errors in proportion.", "The states at the Fermi level are averaged over about 0.1 eV.", "A label such as Mn1 counts that element's sites, in the structure's order.", "Our list of phases has no other structure of this formula, so none was compared.", "Without a U, r²SCAN+rVV10 can turn an insulating sulfide or selenide with moments into a metal, as r²SCAN did GaV₄S₈ in our tests, though most such metals had no gap in HSE06 either.", "r²SCAN+rVV10 can give a metal moments that are too large, or that the real one lacks, and can choose the wrong order.", "r²SCAN's large moments on Mn made several metals' volumes over 5% too large in our tests."], "caution": "Some of these results are doubtful; see the notes after them.", "values": {"formation_energy_eV_per_atom": -0.636, "energy_above_hull_meV_per_atom": 104, "cohesive_energy_eV_per_atom": 3.96, "band_gap_eV": 0.0, "states_at_fermi_level_per_eV_per_atom": 0.37, "unenhanced_sommerfeld_coefficient_mJ_per_K2_per_mol_of_atoms": 0.86, "density_g_per_cm3": 5.81, "volume_Å3_per_atom": 19.3, "magnetic_order": "antiferromagnetic", "kind_of_order_is_decided_in_this_method": false, "net_moment_μB_per_formula_unit": 0.0, "dimensions_of_bonding": 3, "is_polar": false, "nearest_neighbours_Å": {"Ni–Se": 2.36, "Mn–Se": 2.45}, "neighbours": {"Ni": "4 Se (1 at 2.36, 2 at 2.39 and 1 at 2.44 Å), 2 Ni at 2.54 Å and 3 Mn (1 at 2.65 and 2 at 2.73 Å) [NiSe₄ tetrahedron, angles 99 to 117°]", "Mn1": "5 Se (1 at 2.45, 2 at 2.63 and 2 at 2.67 Å) and 3 Ni (1 at 2.65 and 2 at 2.73 Å)", "Mn2": "6 Se at 2.52 to 2.89 Å [MnSe₆ octahedron, uneven bonds, angles 84 to 95°]", "Se1": "4 Mn (1 at 2.45, 2 at 2.52 and 1 at 2.71 Å)", "Se2": "3 Ni (2 at 2.39 and 1 at 2.44 Å) and 2 Mn at 2.63 Å", "Se3": "1 Ni at 2.36 Å and 5 Mn (4 at 2.67 and 1 at 2.89 Å)"}, "shortest_distances_of_other_pairs_Å": {"Mn–Mn": 3.42}, "lowest_mixture_of_other_formulas": [{"formula": "MnSe", "space_group": "P6_3/mmc", "share_of_atoms": 0.667, "formation_energy_eV_per_atom": -0.93, "structure_is_from": "the Materials Project"}, {"formula": "NiSe", "space_group": "P6_3/mmc", "share_of_atoms": 0.333, "formation_energy_eV_per_atom": -0.36, "structure_is_from": "the Materials Project"}], "energy_above_that_mixture_meV_per_atom": 104}, "structure": {"cell": {"a": 6.955, "b": 3.654, "c": 9.162, "beta": 84.11}, "sites": [["Ni", "2e", 0.0799, 0.25, 0.4187], ["Mn", "2e", 0.155, 0.25, 0.6965], ["Mn", "2e", 0.7319, 0.25, 0.0085], ["Se", "2e", 0.4363, 0.25, 0.8369], ["Se", "2e", 0.7348, 0.25, 0.5009], ["Se", "2e", 1.075, 0.25, 0.1619]], "relaxed_in": "r²SCAN+rVV10", "before_relaxation": {"source": "a calculated one from the Open Quantum Materials Database", "space_group": "P2_1/m", "cell": {"a": 7.149, "b": 3.392, "c": 9.623, "beta": 104.98}, "sites": [["Ni", "2e", 0.0515, 0.25, 0.4224], ["Mn", "2e", 0.2248, 0.25, 0.7078], ["Mn", "2e", 0.5969, 0.25, 0.0845], ["Se", "2e", 0.5749, 0.25, 0.836], ["Se", "2e", 0.7245, 0.25, 0.4807], ["Se", "2e", 0.9345, 0.25, 0.1729]]}}, "notes_on_the_results": {"notes": ["The crystal's relaxation moved far from the starting structure.", "Through its 4 Se, Ni shares edges with 2 Ni and 3 Mn, and corners with 2 Ni (Ni–Se–Ni 99°) and 5 Mn. Through its 5 Se, Mn1 shares edges with 3 Ni and 5 Mn, and corners with 2 Ni and 3 Mn (Mn–Se–Mn 172 to 176°). Through its 6 Se, Mn2 shares edges with 9 Mn, and corners with 3 Ni and 3 Mn (Mn–Se–Mn 172 to 176°).", "The crystal's strongest bonds, judged by their lengths, formed layers before its relaxation, and now form a three-dimensional network. A bond that joins them, Mn–Se, has shortened from 4.95 to 2.67 Å.", "The formation energy is relative to ferromagnetic fcc Ni, antiferromagnetic δ-Mn (lower in r²SCAN+rVV10 than its usual form) and trigonal Se.", "The magnetic order is undecided, since the lowest states are too close to rank with confidence.", "Against the structure on which the magnetic orders were first compared, the lowest one's relaxation strains the crystal by up to 1.3% and shifts atoms by up to 0.14 Å."]}, "run_times": {"relaxation_and_ground_state": ["The learned potential PET-OMat, first guess at the structure, which DFT may not use (12 atoms): 15 s on 4 vCPUs (AMD EPYC).", "r²SCAN+rVV10 single point (12 atoms, 48 k-points, spin-polarised): 6.8 min on 4 vCPUs (AMD EPYC).", "r²SCAN+rVV10 single point (12 atoms, 192 k-points, spin-polarised, light settings): 35 s on 16 vCPUs (AMD EPYC).", "r²SCAN+rVV10 relaxation, 7 runs (spin-polarised): from 30 s (12 atoms, 168 k-points, 5 steps) to 87 s (24 atoms, 90 k-points, 7 steps) on 16 vCPUs (AMD EPYC), summing to 6.4 min.", "r²SCAN+rVV10 single point, 46 runs (spin-polarised): from 14 s (12 atoms, 192 k-points, light settings) to 89 s (24 atoms, 120 k-points, light settings) on 16 vCPUs, summing to 27 min.", "r²SCAN+rVV10 single point with band energies (24 atoms, 192 k-points, bands at 161 k-points, spin-polarised): 2.4 min on 16 vCPUs (AMD EPYC).", "Together these used 10 vCPU-hours."]}}